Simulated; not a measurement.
{"formula": "Ba2CaSnS4", "space_group": "P2/m", "property": "band gap under pressure", "method": {"name": "r²SCAN+rVV10, from cells of slightly less and more volume with the shape and atoms relaxed, at 0 K", "program": "dft", "known_error": "In our tests of r²SCAN on nine mostly stiff crystals without moments, the gap's dE/d ln V was on average 1.0 eV from the measured one and its dE/dP 7 meV per GPa, though a soft crystal's error per GPa can be many times that."}, "notes": ["The slopes leave out spin–orbit coupling, which can change them.", "The remaining notes are on the crystal's structure and ground state.", "The gap in r²SCAN+rVV10 is typically 20 to 30% too narrow, by our tests."], "structure": {"cell": {"a": 7.408, "b": 4.292, "c": 7.477, "beta": 109.38}, "sites": [["Ba", "1a", 0, 0, 0], ["Ba", "1f", 0, 0.5, 0.5], ["Ca", "1e", 0.5, 0.5, 0], ["Sn", "1g", 0.5, 0, 0.5], ["S", "2m", 0.2748, 0, 0.7629], ["S", "2n", 0.2722, 0.5, 0.2517]], "relaxed_in": "r²SCAN+rVV10", "starting_structure": "a calculated one from the Alexandria database"}, "values": {"gap_slope_with_pressure_meV_per_GPa": -110, "gap_slope_with_log_volume_eV": 5.86, "least_direct_gap_slope_with_log_volume_eV": 1.99, "hydrostatic_bulk_modulus_GPa": 53.0}, "ground_state": {"method": "r²SCAN+rVV10", "program": "dft", "energy_above_hull_meV_per_atom": 99, "band_gap_eV": 1.62, "band_gap_with_spin_orbit_eV": 1.61, "magnetic_order": "none"}, "notes_on_the_results": {"notes": ["With 2% less and more volume (steps of 0.02 in ln V), and the shape and atoms relaxed, the pressure changes by +1.11 and −1.02 GPa, which is a bulk modulus of 53.0 GPa. Each 1% of volume changes a by 0.33%, b by 0.36% and c by 0.32%, and the angles too.", "The r²SCAN+rVV10 gap changes by −119 meV when squeezed and by +115 meV when stretched, so dE/d ln V is 5.86 eV and dE/dP is −110.5 meV per GPa.", "The least direct gap changes by −43 meV when squeezed and by +37 meV when stretched, so its dE/d ln V is 1.99 eV and its dE/dP is −37.5 meV per GPa."]}, "run_times": {"this_property": ["r²SCAN+rVV10 relaxation in a fixed cell, 7 runs (8 atoms, 168 k-points): from 7 s (1 step) to 12 s (3 steps) on 16 vCPUs, summing to 69 s.", "r²SCAN+rVV10 single point with band energies, 3 runs (8 atoms, 48 k-points): from 14 s to 15 s (both of those: bands at 47 k-points) on 4 vCPUs (AMD EPYC), summing to 44 s.", "Together these used 21 vCPU-minutes."]}}